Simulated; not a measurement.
{"formula": "V6C2N", "space_group": "P-31m", "property": "surface energy and work function", "of": {"face": "(1 0 -1 1)", "termination": "V, with V at 0.55 Å and C at 0.78 Å beneath it as cut"}, "method": {"name": "r²SCAN on a slab", "program": "dft", "known_error": "In our r²SCAN tests, work functions were 0.2 eV too low on average and up to 0.7 (37 faces of 16 crystals), and five elements' mean surface energies within 21% of measurement; compounds' are untested."}, "notes": ["The surface stress is rough: in our test on one face of a metal, it went from 0.8 to 1.9 N/m with the mesh and the thickness.", "The cut breaks 55.2 V–V (2.68 to 2.92 Å), 6.5 V–C (2.01 Å) and 6.5 V–N (2.00 Å) bonds per nm², for the two new faces together.", "The slab is bare and stoichiometric. A learned potential (PET-OMat) chose its cut and starting positions, from which r²SCAN relaxed it. A reconstruction may have been missed, and no other thickness was tried."], "structure": {"cell": {"a": 4.961, "c": 4.477}, "sites": [["V", "6k", 0.3403, 0, 0.2589], ["C", "2c", "1/3", "2/3", 0], ["N", "1b", 0, 0, 0.5]], "relaxed_in": "r²SCAN", "starting_structure": "a calculated one, made by putting other elements into a structure from the Materials Project or the Crystallography Open Database and relaxing it with the learned potential PET-OMat", "slab": {"atoms": 36, "thickness_A": 12.4, "surface_cell": {"a": 4.96, "b": 6.68, "gamma": 68.2}}}, "values": {"surface_energy_J_per_m2": 3.0, "work_function_eV": 3.16, "tensile_surface_stress_averaged_over_directions_N_per_m": 0.9, "outer_atoms_move_out_from_slab_middle_A": {"V": -0.18}}, "ground_state": {"method": "r²SCAN", "program": "dft", "energy_above_hull_meV_per_atom": 0, "magnetic_order": "none"}, "run_times": {"this_property": ["The learned potential PET-OMat, first guess at the structure, which DFT may not use (9 atoms): 8 s on 4 vCPUs (AMD EPYC).", "The learned potential PET-OMat, screening and relaxations of candidate slabs, 4 runs (at most 112 atoms): from 61 s (1 face) to 5.4 min (12 faces) on 16 vCPUs, summing to 8.9 min.", "r²SCAN relaxation in a fixed cell, 5 runs (cell with vacuum): from 17 s (27 atoms, 64 k-points, 6 steps) to 76 s (54 atoms, 40 k-points, 9 steps) on 16 vCPUs, summing to 4.0 min.", "r²SCAN single point, 9 runs: from 14 s (27 atoms, 121 k-points, cell with vacuum) to 2.1 min (36 atoms, 99 k-points, cell with vacuum) on 16 vCPUs, summing to 7.6 min.", "r²SCAN single point (9 atoms, 1,815 k-points): 29 s on 4 vCPUs (Intel Xeon).", "Together these used 5.5 vCPU-hours.", "These runs were for 5 cuts of its faces together."]}}